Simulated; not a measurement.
{"property": "binding energies and charge levels of a defect pair", "host": "monoclinic ZrO₂", "formula": "ZrO2", "space_group": "P2_1/c", "defect": "Sr on a site of Zr next to Ta on a site of Zr", "symbol": "Sr_Zr–Ta_Zr", "method": "The defects' values and the gaps are calculated by DFT, and not measured. The main ones are the hybrid HSE06's, with PBE0's and r²SCAN's beside them where those were obtained. The program is the DFT code, a plane-wave PAW code, at 420 eV, with one mean-value k-point in each supercell. In every functional the cell is held at r²SCAN's lattice, and the host's sites and the distances between them are r²SCAN's. At each charge r²SCAN relaxed many starts in the small cell (sites, bonds made or broken, spins and random moves), and the best of those in the main cell. HSE06 then relaxed the best few at the charges that might be stable, with further starts where a carrier might settle on one atom. PBE0, whose gap is wider, relaxed HSE06's lowest states again. Charged cells have Kumagai and Oba's correction (Phys. Rev. B 89, 195205), by our own code, with the static permittivity. Band edges are the perfect crystal's in the same functional, a hybrid's from a coarse mesh plus r²SCAN's change to a fine one, and they aren't shifted to the measured gap. As a check of the size, r²SCAN's lowest structures were relaxed again in the large cell. There is no spin–orbit coupling, dispersion term or vibrational energy. Each run's spin is collinear and fixed. Open shells with no net spin were tried only on dangling bonds in a covalent crystal, or where some moments had turned over by themselves. Holes on separate anions were mostly tried only with parallel spins, so their net spin is undecided.", "known_error": "Against 60 measured levels of pairs, most of them in Si and none a deep one in an oxide, this method's HSE06 missed by 0.09 eV on average and by at most 0.42, so close levels or spins may be in the wrong order, and 14 of the 60 came out metastable or at or beyond a band's edge. Against 18 measured binding energies HSE06 missed by 0.21 eV on average and by at most 0.74, nearly always binding too strongly. Other functionals' values weren't checked against measurements. Levels in wide-gap oxides and nitrides are probably less sure, since they move with the share of exact exchange. The large cell moved about 95% of r²SCAN's levels and bindings by 0.09 eV or less, though it tends to move a layered host's further. Searching 61 defects again, with three times the random moves, found a lower state in HSE06 for 5 of them, by 0.2 to 0.5 eV, and at 7 of 183 stable charges.", "definitions": "The two parts are nearest neighbours of their kinds of site, and an interstitial lies beside its partner or on an atom beside it. A binding energy is the separate parts' energy less the pair's, so it's positive where they attract. At a fixed charge the parts share it in the cheapest way that their counted states allow, which may leave a hole (h⁺) or an electron (e⁻) to the crystal. At a given Fermi level each has its own stable charge, and electrons come and go at that level. A neutral defect is the lowest of its neutral state and its charged ones with their carriers given to the crystal, at the band's edge or self-trapped. Each charge has the lowest sites, shape and spin that were found for it, so a level may join states on unlike sites. Levels are thermodynamic. Stable charges, structures and unlabelled values are HSE06's. A level at or just beyond an edge is of a localised state, and may lie inside the real gap, above all where HSE06's is too narrow. Another functional's values are for the same charges, from its own valence band, and may lie outside its own gap. They're left out where no such state was obtained in it, or its lowest isn't counted. A state isn't counted if a carrier has over 30% of its weight spread on the far half of the atoms, so shallow, hydrogen-like levels are missing, and such a donor or acceptor shows as charged across the gap. Nor is one in which the host breaks down at an extreme charge, by joining its anions with more holes than the parts bring or by further atoms leaving their sites, though most that have a milder charge's shape do count, as do most pairs with v_O at +2. Such states weren't searched in full. A state's energy is its cell's less the perfect cell's, with its electrons exchanged at the valence band's top and no reservoir for its atoms. Its nearest atoms are in Å from its middle. An atom's moment is the spin in its share of the cell, which can be a neighbour's dangling bond's. A small v is a vacancy.", "notes_with_values_in_HSE06_unless_they_name_another_method": ["Some of these results are doubtful; see the notes after them."], "band_gap_eV": {"HSE06": 5.21, "PBE0": 5.97, "r2SCAN": 4.16}, "binding_energies": {"at_fixed_charge": [{"reaction": "Sr_Zr(0) + Ta_Zr(+1) → Sr_Zr–Ta_Zr(+1)", "binding_eV": {"HSE06": 0.08, "PBE0": 0.08, "r2SCAN": 0.11, "r2SCAN_in_the_large_cell": 0.11}}, {"reaction": "Sr_Zr(-2) + Ta_Zr(+1) → Sr_Zr–Ta_Zr(-1)", "binding_eV": {"HSE06": 0.52, "PBE0": 0.52, "r2SCAN": 0.51, "r2SCAN_in_the_large_cell": 0.51}}, {"reaction": "Sr_Zr(-2) + Ta_Zr(0) → Sr_Zr–Ta_Zr(-2)", "binding_eV": {"HSE06": 0.17, "PBE0": 0.17, "r2SCAN": 0.2, "r2SCAN_in_the_large_cell": 0.19}}], "by_fermi_level_in_HSE06": [{"fermi_level": "the host's own trapped hole's", "reaction": "Sr_Zr(+2) + Ta_Zr(+1) + 2 e⁻ → Sr_Zr–Ta_Zr(+1)", "doubt": "Undecided, since in HSE06 it would move by -1.0 eV with the rearranged states that aren't counted.", "binding_eV": {"HSE06": -0.27}}, {"fermi_level": "mid-gap", "reaction": "Sr_Zr(-2) + Ta_Zr(+1) → Sr_Zr–Ta_Zr(-1)", "binding_eV": {"HSE06": 0.52}}, {"fermi_level": "the conduction band's bottom", "reaction": "Sr_Zr(-2) + Ta_Zr(0) → Sr_Zr–Ta_Zr(-2)", "binding_eV": {"HSE06": 0.17}}], "between_neutral_defects_in_HSE06": {"binding_eV": {"HSE06": 3.45}, "with_their_carriers_in_the_crystal": []}, "further_apart_in_r2SCAN": {"charge": -1, "about": "Some pairings beyond nearest neighbours, on the nearest pair's kinds of site, each relaxed once at its spin, with no search. A negative energy means that it's bound more strongly.", "pairings": [{"sites_apart_Å": 4.56, "energy_above_the_nearest_pair_eV": {"r2SCAN": 0.26}}]}}, "stable_charges_in_HSE06": [1, -1, -2], "charge_transition_levels": [{"transition": "(+1/-1)", "above_valence_band_eV": {"HSE06": 1.06, "PBE0": 1.45, "r2SCAN": 0.32, "r2SCAN_in_the_large_cell": 0.33}, "below_conduction_band_in_HSE06_eV": 4.14}, {"transition": "(-1/-2)", "above_valence_band_eV": {"HSE06": 4.91, "PBE0": 5.31, "r2SCAN": 4.18, "r2SCAN_in_the_large_cell": 4.18}, "below_conduction_band_in_HSE06_eV": 0.29}], "levels_of_metastable_charges_between": [{"transition": "(+1/0)", "above_valence_band_eV": {"HSE06": 1.2, "r2SCAN": 0.34}, "below_conduction_band_in_HSE06_eV": 4.01}, {"transition": "(0/-1)", "above_valence_band_eV": {"HSE06": 0.92, "r2SCAN": 0.3}, "below_conduction_band_in_HSE06_eV": 4.28}], "parts_alone": {"Sr_Zr": {"stable_charges_in_HSE06": [2, 0, -2], "charge_transition_levels": [{"transition": "(+2/0)", "above_valence_band_eV": {"HSE06": 0.35, "PBE0": 0.72}, "below_conduction_band_in_HSE06_eV": 4.86}, {"transition": "(0/-2)", "above_valence_band_eV": {"HSE06": 1.28, "PBE0": 1.67, "r2SCAN": 0.52, "r2SCAN_in_the_large_cell": 0.53}, "below_conduction_band_in_HSE06_eV": 3.93}], "levels_of_metastable_charges_between": [{"transition": "(+2/+1)", "above_valence_band_eV": {"HSE06": 0.53, "PBE0": 0.91}, "below_conduction_band_in_HSE06_eV": 4.68}, {"transition": "(+1/0)", "above_valence_band_eV": {"HSE06": 0.17, "PBE0": 0.54, "r2SCAN": -0.39, "r2SCAN_in_the_large_cell": -0.35}, "below_conduction_band_in_HSE06_eV": 5.03}, {"transition": "(0/-1)", "above_valence_band_eV": {"HSE06": 1.52, "PBE0": 1.9, "r2SCAN": 0.61, "r2SCAN_in_the_large_cell": 0.63}, "below_conduction_band_in_HSE06_eV": 3.69}, {"transition": "(-1/-2)", "above_valence_band_eV": {"HSE06": 1.05, "PBE0": 1.43, "r2SCAN": 0.42, "r2SCAN_in_the_large_cell": 0.43}, "below_conduction_band_in_HSE06_eV": 4.16}]}, "Ta_Zr": {"stable_charges_in_HSE06": [1, 0], "charge_transition_levels": [{"transition": "(+1/0)", "above_valence_band_eV": {"HSE06": 4.57, "PBE0": 4.96, "r2SCAN": 3.87, "r2SCAN_in_the_large_cell": 3.87}, "below_conduction_band_in_HSE06_eV": 0.64}]}}, "states": [{"method": "HSE06", "charge": 1, "stable_for_fermi_levels_eV": [0.0, 1.06], "net_spin_μB": 0, "structure": "One O lies between the sites, with 1 O at 1.45 Å, 1 Zr at 2.10 Å and 1 Sr at 2.69 Å. One Sr lies on a 7-fold site of Zr, with 7 O at 2.27 to 2.69 Å. One Ta lies on a 7-fold site of Zr, with 7 O at 1.89 to 2.30 Å. A 3-fold site of O is empty, 1.24 Å from the O, 2.00 Å from the Sr and 3.80 Å from the Ta.", "energy_eV": {"HSE06": -5101.265}, "of_which_Kumagai_Oba_correction_eV": 0.068, "nearest_atoms": ["O 0.10 -1.59 0.29", "Sr 1.13 0.89 0.45", "Ta -1.26 1.35 -1.85", "O -0.30 -2.98 0.18", "O 0.28 0.27 -1.77", "O -0.11 2.79 -2.49", "O -0.82 1.94 -0.03", "O -1.96 -0.11 -3.18", "Zr -1.93 -1.70 0.84", "O -2.36 2.34 -3.43", "O -2.97 2.42 -0.93", "O -2.40 -0.21 -0.61", "Zr 0.85 -1.42 3.15", "O 2.01 2.48 1.94", "O 2.31 -0.33 2.16", "O 2.86 -0.36 -0.71", "O 2.42 2.52 -0.87", "O -0.96 -2.34 2.66", "O -0.36 0.19 3.62", "O 1.91 -2.94 1.86", "O 2.32 -2.86 -0.82", "O -0.07 -2.44 -2.54", "Zr 1.63 -1.30 -2.23", "O -2.78 -0.18 2.02"], "next_state_found": {"method": "HSE06", "higher_by_eV": {"HSE06": 0.25}, "net_spin_μB": 0, "structure": "One Sr lies on a 7-fold site of Zr, with 7 O at 2.27 to 2.49 Å. One O lies between the sites, with 1 O at 1.44 Å, 1 Ta at 2.25 Å, 1 Sr at 2.44 Å and 1 Zr at 2.46 Å. One Ta lies on a 7-fold site of Zr, with 8 O at 1.99 to 2.25 Å. A 3-fold site of O is empty, 2.13 Å from the Sr, 1.66 Å from the O and 3.75 Å from the Ta."}}, {"method": "HSE06", "charge": 0, "stable_for_fermi_levels_eV": null, "net_spin_μB": 1, "structure": "One Ta lies on a 7-fold site of Zr, with 7 O at 1.86 to 2.26 Å. One Sr lies on a 7-fold site of Zr, with 7 O at 2.33 to 2.47 Å. Those two atoms are 3.99 Å apart. Its largest moments, in μB, are 0.54 on O and 0.43 on O.", "energy_eV": {"HSE06": -5100.063}, "of_which_Kumagai_Oba_correction_eV": 0}, {"method": "HSE06", "charge": -1, "stable_for_fermi_levels_eV": [1.06, 4.91], "net_spin_μB": 0, "structure": "One Sr lies on a 7-fold site of Zr, with 7 O at 2.29 to 2.48 Å. One Ta lies on a 7-fold site of Zr, with 7 O at 1.90 to 2.27 Å. Those two atoms are 3.36 Å apart.", "energy_eV": {"HSE06": -5099.139}, "of_which_Kumagai_Oba_correction_eV": 0.091, "nearest_atoms": ["Sr 1.22 -0.19 1.14", "Ta -1.22 0.19 -1.14", "O 0.31 -0.93 -1.03", "O -0.74 0.87 0.62", "O -0.06 1.61 -1.82", "O -1.93 -1.28 -2.48", "O -2.31 1.17 -2.73", "O -2.93 1.23 -0.23", "O -2.32 -1.38 0.09", "O 0.03 -2.01 1.88", "O 2.07 1.37 2.67", "O 2.91 -1.49 -0.03", "O 2.50 1.42 -0.19", "O 2.48 -1.43 2.87"], "next_state_found": {"method": "HSE06", "higher_by_eV": {"HSE06": 0.02}, "net_spin_μB": 0, "structure": "One Sr lies on a 7-fold site of Zr, with 7 O at 2.28 to 2.45 Å. One Ta lies on a 7-fold site of Zr, with 7 O at 1.86 to 2.23 Å. Those two atoms are 4.01 Å apart."}}, {"method": "HSE06", "charge": -2, "stable_for_fermi_levels_eV": [4.91, 5.21], "net_spin_μB": 1, "structure": "One Sr lies on a 7-fold site of Zr, with 7 O at 2.29 to 2.48 Å. One Ta lies on a 7-fold site of Zr, with 7 O at 1.96 to 2.27 Å. Those two atoms are 3.36 Å apart. Its largest moments, in μB, are 0.62 on Ta.", "energy_eV": {"HSE06": -5094.224}, "of_which_Kumagai_Oba_correction_eV": 0.33, "nearest_atoms": ["Sr 1.25 -0.18 1.11", "Ta -1.25 0.18 -1.11", "O -0.78 0.80 0.69", "O 0.40 -0.96 -1.04", "O -0.02 1.65 -1.84", "O -1.87 -1.32 -2.54", "O -2.31 1.18 -2.74", "O -2.32 -1.40 0.09", "O -2.97 1.30 -0.16", "O 0.06 -2.00 1.87", "O 2.09 1.37 2.66", "O 2.97 -1.49 -0.02", "O 2.53 1.43 -0.20", "O 2.50 -1.42 2.86"], "next_state_found": {"method": "HSE06", "higher_by_eV": {"HSE06": 0.02}, "net_spin_μB": 1, "structure": "One Sr lies on a 7-fold site of Zr, with 7 O at 2.30 to 2.48 Å. One Ta lies on a 7-fold site of Zr, with 7 O at 1.91 to 2.33 Å. Those two atoms are 3.92 Å apart. Its largest moments, in μB, are 0.60 on Ta."}}, {"method": "HSE06", "charge": -3, "stable_for_fermi_levels_eV": null, "net_spin_μB": 0, "structure": "One Sr lies on a 7-fold site of Zr, with 7 O at 2.30 to 2.49 Å. One Ta lies on a 7-fold site of Zr, with 7 O at 1.94 to 2.33 Å. Those two atoms are 3.98 Å apart.", "energy_eV": {"HSE06": -5088.734}, "of_which_Kumagai_Oba_correction_eV": 0.645}], "search": {"charges_tried": [-5, -4, -3, -2, -1, 0, 1, 2], "r2SCAN_relaxations_in_the_small_cell": 433, "r2SCAN_relaxations_in_the_main_cell": 42, "HSE06_relaxations": 31}, "host_crystal": {"lattice": "relaxed in r²SCAN", "primitive_cell_Å": ["5.1540 0.0000 -0.0098", "0.0000 5.2256 0.0000", "-0.8618 0.0000 5.2606"], "atoms_Å": ["Zr 0.9036 0.2201 1.5249", "Zr 3.3885 5.0055 3.7259", "Zr 3.8195 2.8328 1.0956", "Zr 0.4727 2.3927 4.1552", "O -0.1904 3.8812 2.7459", "O 4.4826 1.3444 2.5049", "O 4.0516 1.2684 5.1352", "O 0.2405 3.9572 0.1156", "O 1.6574 0.8734 3.4432", "O 2.6348 4.3522 1.8076", "O 2.2039 3.4861 4.4379", "O 2.0883 1.7394 0.8129"], "static_permittivity_in_r2SCAN_xx_yy_zz": [22.5, 21.0, 16.8], "supercells": {"small": {"atoms": 72, "nearest_image_Å": 9.6}, "main": {"atoms": 144, "nearest_image_Å": 12.5, "matrix": [[-1, -2, -1], [1, -2, 1], [-2, 1, 1]], "k_point": [0.23, -0.23, 0.208]}, "large": {"atoms": 288, "nearest_image_Å": 16}}}, "notes_on_the_results": {"notes_with_values_in_HSE06_unless_they_name_another_method": ["Sr_Zr–Ta_Zr(+1) has more of the host's atoms off their sites than at -1, so its further carriers may be held by the rearranged host as much as by the defect.", "Sr_Zr–Ta_Zr(+2) has a state in which atoms of the host have joined or left their sites to take the further holes, which isn't counted. It would lie under the less positive charges for a Fermi level below 0.68 eV.", "Sr_Zr(+2) has more bonds between the host's anions than at -2, so its further holes may be held by the rearranged host as much as by the defect.", "Sr_Zr(0) has more of the host's atoms off their sites than at -2, so its further carriers may be held by the rearranged host as much as by the defect.", "Sr_Zr(+1) has a state in which atoms of the host have joined or left their sites to take the further holes, which isn't counted. It would lie under the less positive charges for a Fermi level below 0.81 eV.", "Sr_Zr(+2) has a state in which atoms of the host have joined or left their sites to take the further holes, which isn't counted. It would lie under the less positive charges for a Fermi level below 0.77 eV. The state that is given lies 0.84 eV above it.", "Ta_Zr(+3) has a state in which atoms of the host have joined or left their sites to take the further holes, which isn't counted. It would lie under the less positive charges for a Fermi level below 0.52 eV.", "In HSE06 the host traps a hole by itself, 0.17 eV from the band's edge, so a further one that a defect holds no more than 0.05 eV deeper isn't counted."]}, "run_times": ["search of many r²SCAN relaxations, four at a time, in the small cell, 12 runs (72 atoms): 494 to 1,305 s each on 16 vCPUs (AMD EPYC).", "r²SCAN relaxation, in the main cell, 44 runs: 39 to 336 s each on 8 vCPUs (AMD EPYC, Intel Xeon).", "HSE06 band edges, in the primitive cell (12 atoms): 15 s on 32 vCPUs (AMD EPYC).", "r²SCAN band edges, in the primitive cell, 2 runs (12 atoms): 4 to 33 s each on 32 vCPUs (AMD EPYC).", "HSE06 relaxation, in the main cell, 32 runs: 6 to 36 s each on one H100.", "r²SCAN relaxation, in the large cell, 4 runs: 4 to 10 s each on one H100.", "PBE0 relaxation, in the main cell, 4 runs: 5 to 11 s each on one H100.", "PBE0 band edges, in the primitive cell (12 atoms): 13 s on 32 vCPUs (AMD EPYC)."]}